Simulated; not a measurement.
{"formula": "Sr2Mg2Au", "space_group": "C2/c", "property": "electric field gradients and quadrupole couplings", "method": {"name": "r²SCAN", "program": "dft", "known_error": "These runs use's own PAW data, which differ from the ground state's."}, "notes": ["The gradients are for atoms at rest. Vzz is the tensor's principal value of largest size. A coupling is the size of eQVzz/h, for the isotope's tabulated quadrupole moment Q (Stone, IAEA, INDC(NDS)-0833, 2021).", "Spin–orbit coupling is left out, which can move the gradients at and beside Au. In our tests it moved some heavy elements' by next to nothing, and Bi's in Bi₂Se₃ by over half."], "caution": "Some of these results are doubtful; see the notes after them.", "structure": {"cell": {"a": 12.229, "b": 6.924, "c": 7.635, "beta": 107.56}, "sites": [["Sr", "8f", 0.1538, 0.0813, 0.1379], ["Mg", "8f", 0.0961, 0.3997, 0.4648], ["Au", "4e", 0, 0.7172, 0.25]], "relaxed_in": "r²SCAN", "starting_structure": "a calculated one from the Alexandria database"}, "values": {"sites": {"Sr": {"Vzz_1e21_V_per_m2": 1.31, "asymmetry": 0.83, "isotope": "87Sr", "quadrupole_coupling_size_MHz": 9.63, "highest_NQR_line_MHz": 1.51}, "Mg": {"Vzz_1e21_V_per_m2": 0.99, "asymmetry": 0.47, "isotope": "25Mg", "quadrupole_coupling_size_MHz": 4.75, "highest_NQR_line_MHz": 1.37}, "Au": {"Vzz_1e21_V_per_m2": -6.82, "asymmetry": 0.57, "Vzz_axis": "at 82° to its shortest bond (to Mg)", "isotope": "197Au", "quadrupole_coupling_size_MHz": 90.1, "highest_NQR_line_MHz": 47.5}}}, "ground_state": {"method": "r²SCAN", "program": "dft", "energy_above_hull_meV_per_atom": 74, "magnetic_order": "none"}, "notes_on_the_results": {"notes": ["By Löwdin's projections in the DFT code, Au's d orbitals hold 9.75 electrons, and dxy + dx²−y² − (dxz + dyz)/2 − dz² is 0.00, with z along the axis of Vzz. These counts move charge from anions to cations, so they compare only between sites with like neighbours, and to about 0.03 electron. A positive imbalance makes Vzz more positive, but uneven p orbitals, which aren't counted, often outweigh it.", "The gradient at Au is less sure than the known error says. Those of linear gold(I) were 11 to 38% too small, and those of square-planar gold(III) up to 1.9 mm/s off, most of all where the measured one is near zero.", "At Sr and Mg, a coarser mesh of k-points may change the gradient by up to a quarter, or by 0.04 × 10²¹ V/m² where it is small.", "Where the asymmetry is near 1, Vzz's sign and axis say little."]}, "run_times": {"this_property": ["r²SCAN single point with electric field gradients (10 atoms, 1,296 k-points): 60 s on 16 vCPUs (Intel Xeon).", "r²SCAN single point with electric field gradients on a coarser k-mesh as a check (10 atoms, 648 k-points): 2.9 min on 4 vCPUs (Intel Xeon).", "r²SCAN single point (10 atoms, 288 k-points): 21 s on 16 vCPUs (Intel Xeon).", "Together these used 33 vCPU-minutes."]}}